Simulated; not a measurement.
{"formula": "YPtSb", "space_group": "F-43m", "property": "the band gap as a Kohn–Sham gap plus an explicit derivative discontinuity", "method": {"name": "the GLLB-SC potential, starting from the crystal as relaxed in r²SCAN", "program": "GPAW 26.7.0", "run_in": "GLLB-SC", "in_general": "Kuisma and colleagues' potential (2010) models exact exchange, and jumps when an electron is added. It runs self-consistently on the ground state's structure, in any antiferromagnetic order, without spin–orbit coupling. Against measured gaps (Tran and Blaha's list, 2017), at measured cells, ours err by 0.35 eV without bias for 29 common s–p semiconductors. They average 0.8 eV too high for 19 wide-gap insulators, and 0.9 too low for four copper(I) compounds. GPAW gives the levels and the discontinuity, and our own scripts find the band edges. Any check in JDFTx uses pseudopotentials from an atomic solver of our own, since it can't read GPAW's files."}, "structure": {"cell": {"a": 6.585}, "sites": [["Y", "4a", 0, 0, 0], ["Pt", "4c", 0.25, 0.25, 0.25], ["Sb", "4b", 0.5, 0.5, 0.5]], "relaxed_in": "r²SCAN", "starting_structure": "a measured one from the Crystallography Open Database"}, "values": {"band_gap_in_GLLB-SC_in_eV": 0.1, "excess_of_the_least_direct_gap_over_the_band_gap_in_GLLB-SC_in_eV": 0}, "notes_on_the_results": {"notes": ["Band gap in GLLB-SC, by GPAW, on the structure that r²SCAN gave: 0.10 eV, direct, at Γ.", "The Kohn–Sham levels lie 0.07 eV apart, and the derivative discontinuity raises the empty ones by 0.03 eV.", "Band gap in r²SCAN itself, by our DFT code in the ground state: 0.46 eV, direct, at Γ."]}, "run_times": {"this_calculation": ["GPAW, GLLB-SC ground state and band-edge search (3 atoms, 7×7×7 k-mesh): 34 s on 16 vCPUs (Intel Xeon)."]}}